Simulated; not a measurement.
{"formula": "EuPtSbO6", "space_group": "P-31c", "property": "effective masses", "method": {"name": "r²SCAN without spin–orbit coupling or phonons, as the bare bands' conductivity masses, averaged over each edge's carriers at 300 K", "program": "The DFT code and BoltzTraP2 26.3.1"}, "notes": ["A carrier's mass is the harmonic mean over directions.", "The distance to the next band is the least at one k-point, among the states within 0.1 eV of the edge.", "The masses are averaged over magnetic domains.", "A density-of-states mass is that of one band with both spins which would hold as many carriers.", "Spin–orbit coupling on its heavy atoms can change the masses markedly.", "The moments are held in their order, which a real crystal may have lost at 300 K. Another order, even of nearly the same energy, can halve or double a heavy mass.", "Coordinates of k are in the reciprocal axes of the conventional cell.", "The remaining notes are on the crystal's structure and ground state.", "r²SCAN puts Eu's filled 4f levels too high, which narrows the gap of a compound of divalent Eu or closes it, and its volume can be 5% too small. It also binds trivalent Eu too weakly, by about 0.6 eV for each Eu atom beyond its usual error, in our test against measurement.", "Beside the open 4f shell of trivalent Ce, Eu or Yb, the gap in r²SCAN usually opens at the 4f levels, and was 4 to 8 times too narrow in our tests on five oxides.", "r²SCAN can choose the wrong magnetic order, or give one to a crystal that really has none."], "caution": "Some of these results are doubtful; see the notes after them.", "values": {"electron_mass_mₑ": 8.6, "electron_masses_by_direction_mₑ": {"in the ab plane": 13, "along c": 5.2}, "electron_density_of_states_mass_mₑ": 8.7, "effective_density_of_conduction_states_at_300_K_per_cm3": 6.5e+20, "conduction_bottom_at": "near k = (0.19, 0.19, 0.44)", "distance_to_the_next_conduction_band_of_its_spin_eV": 0.0, "distance_to_the_conduction_bottom_of_the_other_spin_eV": 2.66, "hole_mass_mₑ": 3.6, "hole_masses_by_direction_mₑ": {"in the ab plane": 2.9, "along c": 7.1}, "hole_density_of_states_mass_mₑ": 4.6, "effective_density_of_valence_states_at_300_K_per_cm3": 2.5e+20, "valence_top_at": "near k = (0.48, −0.02, 0.24)", "distance_to_the_next_valence_band_of_its_spin_eV": 0.01, "distance_to_the_valence_top_of_the_other_spin_eV": 0.17}, "structure": {"cell": {"a": 5.249, "c": 10.01}, "sites": [["Eu", "2b", 0, 0, 0], ["Pt", "2c", "1/3", "2/3", 0.25], ["Sb", "2d", "2/3", "1/3", 0.25], ["O", "12i", 0.0017, 0.3617, 0.6414]], "relaxed_in": "r²SCAN", "starting_structure": "a guess, made by putting other elements into another crystal's structure, and relaxing or resizing it with learned potentials"}, "ground_state": {"method": "r²SCAN", "program": "dft", "energy_above_hull_meV_per_atom": 0, "magnetic_order": "ferromagnetic"}, "notes_on_the_results": {"notes": ["HSE06 puts the conduction bottom at Γ, so the electrons' masses may differ from these.", "The gap of these bands, 0.10 eV, is well under HSE06's, 2.21, so their edges may be other states than the real ones, or have other shapes.", "The remaining notes are on the crystal's structure and ground state.", "Its Eu has a moment of about 6 μB, which marks it as trivalent, or nearly so. The real trivalent ion has no moment in its ground state, since its orbital moment, which is left out here, cancels its spin. r²SCAN also puts its one empty majority-spin 4f level at or just above the Fermi level, which closes any real gap or makes it far too narrow.", "A distortion to a lower symmetry strains the crystal by up to 0.5% and shifts atoms by up to 0.01 Å, which is averaged out in the structure that is given."], "on_the_method": {"known_error": "We have no test on magnets or on bands as narrow as its electrons' and holes', whose masses depend strongly on the functional, and whose real carriers often hop as small polarons."}}, "run_times": {"this_property": ["r²SCAN single point with band energies, 6 runs (18 atoms, 160 k-points, spin-polarised): from 25 s (bands at 2 k-points) to 90 s (bands at 320 k-points) on 16 vCPUs (Intel Xeon), summing to 5.7 min.", "BoltzTraP2, band interpolation and Boltzmann transport (18 atoms, 11 bands, 577 irreducible k-points): 10 s on 4 vCPUs (Intel Xeon).", "Together these used 92 vCPU-minutes."]}}